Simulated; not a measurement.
{"property": "binding of a point defect to a dislocation", "host": "Si", "host_structure": "diamond-cubic", "dislocation": "Frank partial of interstitial type", "burgers_vector": "1/3⟨111⟩, 3.14 Å long", "line": "⟨110⟩", "fault_plane": "{111}", "form": "5/7 ring, with every atom fourfold (rings as seen along the line)", "defect": "Sb in place of Si", "series": ["Substitutes for Si, and its vacancy, at the Frank partial of interstitial type in Si, by defect", "Sb in place of Si at the dislocations of Si, by dislocation", "Substitutional Sb at the Frank partial of interstitial type in diamond-cubic elements, by host"], "definition": "The defect's energy in the perfect crystal less that at its best place found at the core, each over the same cell without it, so that a positive value means attraction. The defect is defined by the atoms added and removed, and may take any shape. The main value has the Fermi level at the middle of each method's own gap, and on each side the charge that HSE06 makes stable there, among those found. The cores' own bands keep their filling.", "cell": "A periodic cell of 624 atoms, 15.4 Å long along the line, has two straight dislocations of opposite sign, joined by a ribbon of extrinsic stacking fault. Each lies 19 Å from the nearest other, and the cell was strained to cancel its mean stress, except along the line. One dislocation takes the defect.", "method": "Plane-wave PAW DFT in our DFT code, at 0 K, with no vibrations or spin–orbit coupling. Every run has a cutoff of 330 eV (the middle of its fade, and below the program's default for many elements) and Gaussian smearing of 0.01 eV. r²SCAN relaxed the structures, at its own lattice. The values in HSE06 and a dielectric-dependent r²SCAN hybrid (8.5% exact exchange, which is 1/ε∞ in r²SCAN) are single points on those. Each supercell's energy follows our DFT code's search for lower electronic states, magnetic ones included. The reference is a perfect supercell of 576 atoms with the same length along the line. Forces are under 0.02 eV/Å, at the k-point (¼, ¼, ¼). Charged cells have Kumagai and Oba's correction, with r²SCAN's static permittivity (a mean of 11.7), and the two cells are aligned by the potential at the atoms farthest from the cores. A charge counts only where our own test finds its carriers bound to the defect, and not spread through the cell or along a core. A carrier that only a hybrid's own relaxation would trap is missed.", "search": "At the core the learned potential PET-MAD made 66 relaxations, from unlike sites and from random leaps. At each charge of the main search another learned potential relaxed 46 starts. DFT relaxed 14 structures: the lowest of those and some sites picked for their strain or bonding, and at other charges its own lowest and some with a bond opened. The perfect crystal was searched likewise, with 3 in DFT.", "known_errors": "This kind of calculation missed its small check against measurements. In Si, r²SCAN binds neutral O 44% and neutral B 90% more strongly than measured, and neutral Au 53% more weakly, though measurements average over sites. A weaker check of sites, mostly against images of nitride alloys, passed with 9 of 10: in eight cases in GaN, AlN and diamond (four from one experiment) r²SCAN puts the solute on the observed side of the core, as its size alone would, and in GaN it picks the dislocation that gathers more Al, but not the one that gathers more Mg. Binding energies in other hosts, and the charge levels, are unchecked. In 15 repeats, a cell with 1.8 times the atoms changed r²SCAN's binding by 0.025 eV (3%) on average, and by up to 0.08 eV (20%) for a charged dopant in GaAs. In 5, a longer line changed it by 0.016 eV (1%) on average. In 29 random cases, two searches from different seeds, one twice as wide and neither with exchanges of atoms, gave main values within 0.05 eV in 25. For a vacancy and an interstitial in SiC they differed by 0.6 and 0.7 eV (19 and 66%). In 6 cases the energy at some charge differed by over 0.1 eV, so the other charges and the levels are less sure. On 67 bindings in 14 semiconductors, r²SCAN in VASP differed by 0.024 eV (2%) on average, and at most by 0.18 eV (43%), for Cu in InP. That leaves out five in which VASP ended in another spin state, and those in which it gave no value. In 58 tests of r²SCAN, PBEsol and RPBE on small cells, these settings gave forces within 0.5% of those at 600 eV with the default cores.", "charge": {"at_the_core": 1, "in_the_perfect_crystal": 1}, "binding_energy_eV": {"r²SCAN": 0.5, "HSE06": 0.46, "dielectric-dependent r²SCAN hybrid": 0.49}, "agreement": "All find attraction. They span 0.04 eV, or 8% of their mean size.", "by_charge": {"+1": {"r²SCAN at the core": "4 Si at 2.59–2.76 Å, 0.0 μB", "r²SCAN in the perfect crystal": "4 Si at 2.56 Å, 0.0 μB", "binding_eV": {"r²SCAN": 0.5, "HSE06": 0.46}}, "0": {"r²SCAN at the core": "4 Si at 2.59–2.76 Å, 1.0 μB, but not stable while the clean core is neutral, so the core itself may hold these carriers", "r²SCAN in the perfect crystal": "leaves electrons in a band"}, "−1": {"r²SCAN at the core": "4 Si at 2.59–2.76 Å, 0.0 μB, but not stable while the clean core is neutral, so the core itself may hold these carriers", "r²SCAN in the perfect crystal": "leaves electrons in a band"}, "−3": {"r²SCAN at the core": "leaves electrons in a band", "r²SCAN in the perfect crystal": "not calculated"}}, "charge_levels": {"about": "Transitions between the charges that count, in eV above the perfect crystal's valence edge, so with no shallow, hydrogen-like ones. HSE06 has only the charges that r²SCAN makes stable in or near its gap, at the core or in the crystal. The core's are given only within the window in which the clean core stays neutral, as judged by the clean array's bands and by opening a bond to trap two carriers.", "r²SCAN": {"crystal's_gap": 0.77, "in_the_perfect_crystal": "none found", "window": [0.16, 0.42], "at_the_core": "none found", "binding_eV_with_the_Fermi_level_at_the_window's_ends": [0.5, 0.5]}, "HSE06": {"crystal's_gap": 1.15, "in_the_perfect_crystal": "none found", "window": [0.19, 0.8], "at_the_core": "none found", "binding_eV_with_the_Fermi_level_at_the_window's_ends": [0.46, 0.49]}}, "by_place": {"about": "r²SCAN's binding at each unlike place that it relaxed, with the charge +1 there and in the perfect crystal.", "columns": ["x from the core's middle (Å)", "y", "the clean site's volume (% over the crystal's)", "nearest atoms", "binding (eV)"], "rows": [[-2.8, 2.3, 10.2, "4 Si at 2.59–2.76 Å", 0.5], [-3.0, -0.1, 4.7, "4 Si at 2.57–2.75 Å", 0.4], [-1.8, -3.6, 7.2, "4 Si at 2.58–2.67 Å", 0.29], [0.1, -0.4, -2.9, "4 Si at 2.52–2.63 Å", 0.16], [8.2, 10.1, 0.0, "4 Si at 2.55–2.57 Å", 0.03, "between the dislocations"], [3.0, 0.7, -11.9, "4 Si at 2.47–2.52 Å", -0.32]]}, "structures_in_r²SCAN": {"about": "Of the main states. Atoms are given in Å from the guest, with z along the line, and at the core y normal to {111}. The crystal's nearest neighbours are 2.36 Å apart. A Löwdin charge depends on its basis, and suits only a comparison of the two places.", "clean_core": {"period_ang": 3.85, "in_7.70_ang_of_line": {"rings_of_3_4_5_or_7_atoms": {"5": 4, "7": 6}, "atoms_without_their_four_usual_neighbours": {}}, "shortest_and_longest_bonds_ang": {"Si–Si": [2.26, 2.54]}, "least_and_greatest_bond_angle_deg": [86, 133]}, "at_the_core": {"ang_from_the_core's_middle": 3.6, "side": "away from the extra half-plane (stretched)", "clean_site's_Voronoi_volume_percent_over_the_crystal's": 10.2, "clean_site's_neighbours": {"Si": 4}, "electron's_potential_energy_at_the_clean_site_over_the_far_atoms'_eV": -0.41, "nearest_atoms": "4 Si at 2.59–2.76 Å", "ang_off_its_site": 0.08, "host_atoms_that_moved_over_0.3_bonds": 0, "Lowdin_charge_e": 0.27, "moment_added_to_the_cell_muB": 0.0, "charge_correction_eV": 0.06, "atoms": ["Sb 0.00 0.00 0.00", "Si -1.30 0.89 2.06", "Si -1.30 0.90 -2.07", "Si 2.22 1.52 -0.19", "Si -0.19 -2.73 0.34", "Si 3.28 0.88 1.76", "Si -0.05 0.05 -3.88", "Si -0.04 0.05 3.89", "Si 3.43 -1.42 1.36", "Si 0.88 -3.54 -1.56", "Si -1.24 3.31 1.87", "Si -3.52 -0.03 -1.92", "Si 2.91 -2.69 -0.62", "Si -3.52 -0.03 1.95", "Si 3.29 0.88 -2.17", "Si -1.24 3.32 -2.00", "Si -2.49 -3.28 0.17"]}, "in_the_perfect_crystal": {"nearest_atoms": "4 Si at 2.56 Å", "ang_off_its_site": 0.0, "host_atoms_that_moved_over_0.3_bonds": 0, "Lowdin_charge_e": 0.34, "moment_added_to_the_cell_muB": 0.0, "charge_correction_eV": 0.07, "atoms": ["Sb 0.00 0.00 0.00", "Si 1.21 -0.85 -2.09", "Si 1.21 -0.85 2.09", "Si -2.41 -0.85 0.00", "Si 0.00 2.56 0.00", "Si -0.01 0.01 3.90", "Si -0.01 0.01 -3.90", "Si -3.37 0.01 1.96", "Si -3.37 0.01 -1.96", "Si -2.24 -3.19 0.00", "Si 1.12 -3.19 -1.94", "Si 3.39 0.01 1.94", "Si 1.12 -3.20 1.94", "Si 3.39 0.01 -1.94", "Si -1.13 3.18 1.96", "Si -1.13 3.18 -1.96", "Si 2.27 3.18 0.00"]}}, "run_times": ["r²SCAN relaxation of the host alone in the dipole's cell, with a search for lower electronic states, in our DFT code (624 atoms): 403 s on 32 vCPUs (AMD EPYC).", "a search of a defect's sites and shapes, with the learned potential PET-MAD, 2 runs (576 to 624 atoms): 154 to 215 s each on 16 vCPUs (AMD EPYC).", "r²SCAN relaxation of the defect in the dipole's cell, with a search for lower electronic states, in our DFT code, 12 runs (624 atoms): 529 to 1,297 s each on 32 vCPUs (AMD EPYC, Intel Xeon).", "relaxations with a learned potential, and not DFT, 7 runs (576 to 624 atoms): 4 to 12 s each on one shared H100.", "r²SCAN relaxation of the defect in the dipole's cell, with a search for lower electronic states, in our DFT code, 2 runs (624 atoms): 43 to 66 s each on one H100.", "HSE06 single point of the defect in the dipole's cell, with a search for lower electronic states, in our DFT code, 3 runs (624 atoms): 48 to 58 s each on one H200.", "HSE06 single point of the host alone in the dipole's cell, with a search for lower electronic states, in our DFT code (624 atoms): 51 s on one H200.", "r²SCAN relaxation of carriers that the clean core traps, in the dipole's cell, with a search for lower electronic states, in our DFT code, 2 runs (624 atoms): 420 to 443 s each on 32 vCPUs (AMD EPYC).", "dielectric-dependent r²SCAN hybrid single point of the defect in the dipole's cell, with a search for lower electronic states, in our DFT code (624 atoms): 66 s on one H200.", "dielectric-dependent r²SCAN hybrid single point of the host alone in the dipole's cell, with a search for lower electronic states, in our DFT code (624 atoms): 70 s on one H100.", "r²SCAN relaxation of the host alone in the perfect supercell, with a search for lower electronic states, in our DFT code (576 atoms): 321 s on 32 vCPUs (AMD EPYC).", "r²SCAN relaxation of the defect in the perfect supercell, with a search for lower electronic states, in our DFT code, 3 runs (576 atoms): 315 to 526 s each on 32 vCPUs (AMD EPYC).", "HSE06 single point of the defect in the perfect supercell, with a search for lower electronic states, in our DFT code (576 atoms): 41 s on one H200.", "HSE06 single point of the host alone in the perfect supercell, with a search for lower electronic states, in our DFT code (576 atoms): 47 s on one H100.", "dielectric-dependent r²SCAN hybrid single point of the defect in the perfect supercell, with a search for lower electronic states, in our DFT code (576 atoms): 63 s on one H200.", "dielectric-dependent r²SCAN hybrid single point of the host alone in the perfect supercell, with a search for lower electronic states, in our DFT code (576 atoms): 56 s on one H200."]}